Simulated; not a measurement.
{"formula": "Cs4SrPu3O12", "space_group": "Im-3m", "property": "band gap", "method": {"name": "HSE06, without phonons or spin–orbit coupling", "program": "dft", "known_error": "We have no test on such magnets, and in our tests on four magnetic dioxides of actinides HSE06 missed the measured gap by 0.3 eV on average."}, "notes": ["The least direct gap is taken within one spin.", "HSE06's band edges were sought on its k-mesh, at points where the ground state's bands lie at or near their edges, and where its own levels pointed to a narrower gap. So a place that symmetry doesn't fix is usually taken from those bands, and is only rough.", "HSE06 with spin–orbit coupling isn't set up here for magnets.", "Spin–orbit coupling, which is left out, splits a partly filled f shell, and may change this gap markedly.", "Coordinates of k are in the reciprocal axes of the conventional cell.", "The remaining notes are on the crystal's structure and ground state.", "A partly filled 5f shell has several states in r²SCAN, and a calculation can end in one that is up to 0.1 eV per atom above the lowest, with another gap and another ranking of the magnetic orders.", "r²SCAN puts the filled 5f levels of plutonium too high and the empty ones too low, so the real gap may be much wider than r²SCAN's, as it was by 1.5 to 2 eV in our tests of three dioxides.", "The ground state's two gaps alone don't show whether spin–orbit coupling has inverted the bands.", "r²SCAN can choose the wrong magnetic order, or give one to a crystal that really has none."], "caution": "The crystal's structure or ground state is in some doubt; see the notes after the results.", "structure": {"cell": {"a": 8.84}, "sites": [["Cs", "8c", 0.25, 0.25, 0.25], ["Sr", "2a", 0, 0, 0], ["Pu", "6b", 0, 0.5, 0.5], ["O", "12d", 0.25, 0, 0.5], ["O", "12e", 0.2858, 0, 0]], "relaxed_in": "r²SCAN", "starting_structure": "a calculated one from the Alexandria database"}, "values": {"band_gap_eV": 1.85, "gap_type": "indirect", "valence_top_at": "P", "conduction_bottom_at": "H", "least_direct_gap_eV": 2.06, "least_direct_gap_at": "near k = (0.5, 0.5, 0.29)", "band_gap_with_spin_orbit_eV": null}, "ground_state": {"method": "r²SCAN", "program": "dft", "energy_above_hull_meV_per_atom": 34, "band_gap_eV": 0.37, "band_gap_with_spin_orbit_eV": 0.12, "magnetic_order": "ferromagnetic"}, "notes_on_the_results": {"notes": ["Both edges belong to the majority spin.", "The remaining notes are on the crystal's structure and ground state.", "The ground state's moments on plutonium are the spins alone, without the orbital moments that spin–orbit coupling brings. The real moments on plutonium, and their order, may be quite different, or they may vanish."]}, "run_times": {"this_property": ["HSE06 single point with band energies, 2 runs (20 atoms, 3×3×3 k-mesh, bands at 4 k-points, spin-polarised): 4.6 to 5.0 min each on 16 vCPUs (Intel Xeon).", "PBEsol+U single point, 2 runs (20 atoms, 2×2×2 k-mesh, spin-polarised): 14 to 15 s each on 4 vCPUs (Intel Xeon).", "PBEsol+U search for the lowest filling of the orbitals (20 atoms, 2×2×2 k-mesh, spin-polarised, light settings): 3.7 min on 4 vCPUs (Intel Xeon).", "Together these used 2.8 vCPU-hours."]}}